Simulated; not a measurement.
{"formula": "Li2CdRuF8", "space_group": "Cmmm", "property": "refractive index and optical absorption", "method": {"name": "r²SCAN by independent particles, moved to HSE06's gap, without excitons, local fields, phonons or spin–orbit coupling", "program": "our DFT code", "known_error": "We have no test on magnets, and in our tests on 54 other crystals with direct gaps over 1.2 eV, it missed the refractive index measured below the gap by 3% on average."}, "notes": ["The onsets share the error of HSE06's gap. In our one test on a magnet of a 4d or 5d metal HSE06's gap was about 2 eV wider than the measured one, and in 44 magnetic insulators of 3d metals it missed by 0.7 eV on average.", "The remaining notes are on the crystal's structure and ground state.", "r²SCAN can choose the wrong magnetic order, or give one to a crystal that really has none."], "caution": "Some of these results are doubtful; see the notes after them.", "structure": {"cell": {"a": 6.393, "b": 6.746, "c": 6.751}, "sites": [["Li", "4k", 0, 0, 0.2131], ["Cd", "2b", 0.5, 0, 0], ["Ru", "2c", 0.5, 0, 0.5], ["F", "4i", 0, 0.1866, 0], ["F", "4j", 0, 0.2229, 0.5], ["F", "8o", 0.2961, 0, 0.2835]], "relaxed_in": "r²SCAN", "starting_structure": "a calculated one from the Alexandria database"}, "values": {"refractive_index_at_long_wavelengths": 1.58, "electronic_permittivity": 2.51, "refractive_index_at_589_nm": 1.6, "refractive_index_at_589_nm_by_polarisation": {"along a": 1.55, "along b": 1.65, "along c": 1.6}, "birefringence_at_long_wavelengths": 0.093, "birefringence_at_589_nm": 0.102, "abbe_number": 44, "onset_of_direct_absorption_at_1_per_μm_eV": 4.07, "onset_above_band_gap_eV": 1.15, "onset_of_direct_absorption_at_10_per_μm_eV": 6.31, "direct_absorption_at_589_nm_per_μm": 0, "efficiency_of_an_ideal_solar_cell_0.5_μm_thick_by_direct_absorption_percent": 0.1}, "ground_state": {"method": "r²SCAN", "program": "our DFT code", "energy_above_hull_meV_per_atom": 51, "magnetic_order": "antiferromagnetic"}, "repeats": [{"of": "an absorption spectrum", "report": ["Optical spectrum by independent particles, in VASP with r²SCAN, on the structure that r²SCAN relaxed in our DFT code, without excitons, local fields, phonons or spin–orbit coupling. It takes from our DFT code what the highest bands add to ε₁. VASP's own direct gap at our DFT code's k-point is 1.09 eV, against 1.08 in our DFT code. VASP's spectrum is moved to the first run's gaps in HSE06, which weren't repeated here.", "It gives: Kane energy of the transition across the least direct gap, 0.00 eV; photon energy at which absorption reaches 1 per μm, 4.07 eV; height of the onset of absorption above the band gap, 1.15 eV; absorption coefficient at 589 nm, 0.00 per μm; refractive index at 589 nm, 1.61; birefringence at 589 nm, 0.100; electronic permittivity by independent particles, 2.54; Abbe number, 44.4; long-wave birefringence by independent particles, 0.091; limiting solar efficiency of a film 500 nm thick, 0.1%."]}], "notes_on_the_results": {"notes": ["Every transition is moved up by 1.83 eV, which makes the least direct gap 2.92 eV, as in HSE06. That is also its band gap.", "The transition across r²SCAN's least direct gap is forbidden or nearly so: its Kane energy 2|p|²/m is under 0.01 eV. No transition at that point up to 3.0 eV higher has a mean Kane energy of 1 eV.", "Direct absorption that is under 1 per μm, but can still matter in a thick piece, begins at the least direct gap of 2.92 eV.", "Some polarisation reaches 1 per μm at 3.77 eV, but from 4.18 to 5.02 eV none does, and only at 5.13 eV do they all. By axis, it is first reached at 4.07 eV along a, 3.77 eV along b and 5.13 eV along c. In between, the strongest absorption falls back to 0.00 per μm, at 3.94 eV.", "Up to 10 eV, the mean ε₂, smoothed by 0.1 eV, has peaks of 0.12 at 4.1 eV, 2.8 at 6.7 eV, 0.88 at 8.0 eV and 3.2 at 9.2 eV.", "Sunlight (AM1.5G) offers 2.3 mA/cm² above the band gap of 2.92 eV, of which a film 500 nm thick on a mirror, with no reflection at its front, absorbs 0.1. With only the radiative loss of a perfect absorber with that gap, a film's efficiency would be 0.1%. That is as uncertain as the absorption near the edge.", "The shift exceeds the gap that it corrects, so the strength of the absorption near the edge is uncertain. Where that absorption is strong, the index is uncertain too, even at long wavelengths. In a magnet one shift for all transitions is crude, and those within an ion's own shell, which colour many such crystals, are missing.", "A weaker band lies below the main absorption, and the onset at 1 per μm may be either's.", "The remaining notes are on the crystal's structure and ground state.", "Without a U, the gap in r²SCAN of a compound with moments on an open d shell can be several times too narrow.", "The ground state leaves out spin–orbit coupling, which is strong on Ru, and can change or remove the moments, and with them the order and any gap."]}, "run_times": {"this_property": ["Our DFT code, HSE06 single point with band energies (24 atoms, 32 k-points, bands at 3 k-points, spin-polarised): 73 s on 16 vCPUs (Intel Xeon).", "Our DFT code, r²SCAN single point with independent-particle optics (24 atoms, 128 k-points, 174 bands, k·p interpolation between the k-points, spin-polarised): 70 s on 16 vCPUs (Intel Xeon).", "Our DFT code, r²SCAN single point with independent-particle optics (24 atoms, 128 k-points, 1 k-point for the optics, 41 empty bands, spin-polarised): 23 s on 16 vCPUs (Intel Xeon).", "Together these used 44 vCPU-minutes."]}}